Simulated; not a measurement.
{"title": "A matched pair for the selective deposition of HfO₂: Hf(NMe₂)₄, with EtOH as the inhibitor, on oxidised Ru and on HfO₂", "precursor": "Hf(NMe₂)₄ [tetrakis(dimethylamido)hafnium]", "inhibitor": "EtOH [ethanol]", "co-reactant": "H₂O [water]", "series": ["Selective deposition: Hf(NMe₂)₄ [tetrakis(dimethylamido)hafnium], after EtOH [ethanol], on two surfaces. The first is each member in turn, and the second is amorphous HfO₂ with 6.7 OH per nm²", "Selective deposition: Hf(NMe₂)₄ [tetrakis(dimethylamido)hafnium], after each inhibitor, on two surfaces. The first is a disordered RuO₂ layer on Ru(0001), with 3.8 OH per nm² (a model of ruthenium's native oxide), and the second is amorphous HfO₂ with 6.7 OH per nm²"], "method": "Plane-wave PAW DFT, on periodic slabs. Learned potentials quenched any glass and proposed the poses and paths, and r²SCAN+rVV10 refined the lowest, so it gives the structures, bond lengths and charges. The other functionals' energies are single points on those structures, with hybrids only where the slab has a gap. A lower pose or path may exist, and only a few sorts of first reaction were searched. On a layer those were up to three sorts at what is left of the surface, and one attack on the inhibitor.", "known_errors": "Such calculations failed our test of whether they predict a measured selectivity. A kinetic rule, which we fixed beforehand, turned their energies into a call of growth on one surface, on the other, or with no selectivity. It was right for 22 of 50 published cases (44%), where always saying “no selectivity” is right for 25. Of the 25 selective cases it got 6 and had 3 backwards, and it called 9 of the other 25 selective. Where all the functionals agreed it was right for 19 of 38. On 24 further cases it got 11, as does that same guess. This tests the slabs, the energies and that rule together, and says nothing of any one energy's accuracy. The simpler comparisons of rates that are given here weren't tested themselves, and neither they nor the methods' agreement should be read as a forecast of whether or where a film grows. Each surface is one small, ideal patch, which is taken to stay as it is. A rate is that of the most reactive site that was found, however scarce, so a face with few such sites can seem as reactive as one with many. Steps, grain boundaries, dirt, later reactions, the precursor's decomposition in the gas and the growth of nuclei are left out, so a ratio of first steps' rates isn't a film's selectivity. This method's transition states missed our check against measurements: r²SCAN+rVV10 put 18 of 19, mostly of small molecules on silicon and metals, lower against the gas than experiments do, and was off by 0.38 eV on average (76% of their mean size, or 3.7 decades in a rate at 250 °C), and rev-vdW-DF2 by 0.30 eV (59%). A second check judged r²SCAN+rVV10's mean errors by pass marks that we fixed beforehand. Its measurements are mostly of small molecules, and its desorptions mostly of weakly bound ones, near 200 K. The 55 free-energy barriers to desorption from metals were 22% off, mostly too high, which passes, but is no better than guessing one value for all (rev-vdW-DF2 was 30% off, mostly too low, and misses). Without Au and Ag r²SCAN+rVV10's error is 32%, which would miss. The 31 on bare oxides and graphite were 18% off, which passes (rev-vdW-DF2 was 29% off, and misses). The 20 prefactors of desorption were 1.5 decades off, mostly too high, which only just passes, but is no better than guessing one value for all. The 16 free-energy barriers to a first reaction on metals were 26% off, mostly too low, which misses (rev-vdW-DF2 was 26% off, mostly too low, and misses). The 14 free-energy barriers to a layer's decomposition on metals were 51% off, mostly too high, which misses, and is no better than guessing one value for all (rev-vdW-DF2 was 50% off, and misses). The worst was four times too high, in a perfect layer that left its fragments no free site, and 3 more layers gave no value. The 10 chances that a precursor reacts at a collision were 4.2 decades off, too high in 8, which misses, and is no better than guessing one value for all (rev-vdW-DF2 was 4.0 decades off, too high in 8, and misses). About half of those references are our estimates from the dose that saturates a face, whereas the calculation is for its best site. The 12 chances that H₂ or CH₄ reacts at a collision with a metal were 1.6 decades off, too high in 12, which passes (rev-vdW-DF2 was 1.0 decades off, too high in 10, and passes). The 43 full layers' densities were 27% off, which misses. On metals the outcome was right for 42 of 43 molecules that react on heating, and 18 of 27 that leave whole, which misses. Another 5 of its slowest cases hadn't ended. No rate was checked for a precursor of Mo, Ru or Hf, on a native oxide, or for any precursor on a layer.", "definitions": "Energies are electronic ones, in eV, with no zero-point term. A binding energy, a top and a reaction energy count from the surface and the molecule apart, and are negative where they lie lower. A reaction's top is its highest saddle, or what stands in for one, and its products may lie higher still. Its barrier is that top above the whole molecule's bound state, as it's given. No barrier was searched between that state and the gas or a path's start, so the desorption barrier is taken as the binding's size. A reaction's values are those of the site where its path was followed, and its product may lie lower at another. A table of the fastest reaction's rates takes each method's own fastest at each temperature. But on a layer each reaction's way in from the gas was followed too, and gives the top where it's the harder step. A layer's loss counts from the intact layer, with any co-reactant apart. It's that of one of the better-held molecules, so a weaker one may go sooner, and the last ones later. A method that has no value for it is given r²SCAN+rVV10's in the fates. Those and the uptakes are a freshly dosed layer's, before any co-reactant. A star marks what is bound to the surface, and ·H a molecule or ligand that has taken up a hydrogen.", "rates": {"about": "Rates are by transition-state theory, from each named method's energies on r²SCAN+rVV10's structures, with a value for each temperature. The spread is the range of the methods' logarithms. rev-vdW-DF2 and optB88-vdW are close kin, so their agreement shows little. Gases are ideal, with their translation, rigid rotation, symmetry number and spin. Calculated vibrations are r²SCAN+rVV10's harmonic ones, of the whole molecule and of the surface's light atoms that it engages. A small imaginary one counts as real, and any under 50 cm⁻¹ is raised to that. Estimated vibrations come from a rule of ours, which turns a gas's rigid motions into soft vibrations and is fitted to calculated ones, so their prefactors are only typical ones. On 919 calculated states, most of them outside that fit, it misses the free energy's thermal part by 12% on average (about 13-fold in a rate at 280 °C), and by far more with bulky ligands, so it's shifted to match a like calculated state where there is one. For a bulky precursor that is bonded or reacting on an insulator's layer, that shift instead comes from fits of ours to how tightly its structure is held, made on about 4,000 calculated states. With each face left out in turn, they miss those states' thermal part by 5% on average (about threefold in a rate at 250 °C). They're less sure in the most crowded states, and at a top that is no saddle. On a conductor's layer the same fits are used, and are less sure, since they were made on insulators. They're corrected there by half of their mean miss on the clean face, for that precursor or else for others. Every site is taken to cover 0.2 nm², to match the calculated one, to ignore its neighbours and to trap each molecule that strikes it while it's empty. Desorption follows from that by detailed balance. “At once” marks a constant over kT/h, about 10¹³ s⁻¹, where this theory fails and no spread is given. A reaction's rate is how fast an unreacted site is converted for good, if that were its only reaction. A product can fall back until its by-product leaves, or until a further step uses it up, which is assumed to take a second. Only the time that a site spends unreacted is counted, so a rate can exceed that step's. A layer's group that leaves as a molecule counts as lost only once it's in the gas. The rate includes the wait for a molecule, so it can't exceed the collisions, and methods that all reach that limit may still differ on the barrier. Tunnelling, other conformers and a weakly bound molecule's free gliding are left out, so the spread isn't the whole error. These are single steps on an ideal face, and not rates of growth.", "celsius": [150, 250, 350], "pressures_Pa": {"precursor": 10, "inhibitor": 100, "co-reactant": 100}}, "surfaces": {"oxidised Ru": {"is": "a disordered RuO₂ layer on Ru(0001), with 3.8 OH per nm² (a model of ruthenium's native oxide)", "note": "This is one patch of 1.6 nm², whose sites differ from each other and from other patches', and it has many forms of much the same energy. Its thickness and oxygen content were set, and not calculated. In r²SCAN+rVV10 some of its Ru have weak moments, which weren't checked against a measurement.", "work_function_eV": {"r²SCAN+rVV10": 5.54}}, "HfO₂": {"is": "amorphous HfO₂ with 6.7 OH per nm²", "note": "This is one patch of 1.2 nm² of one glass, whose sites differ from each other and from other patches'.", "slab's_band_edges_from_the_vacuum_eV": {"r²SCAN+rVV10": {"highest_filled": -5.69, "lowest_empty": -1.4}, "HSE06-D3(BJ)": {"highest_filled": -6.39, "lowest_empty": -1.07}}}}, "precursor_on_the_clean_surfaces": {"oxidised Ru": {"doubts": ["Some of these results are doubtful; see the notes after them."], "whole_molecule": {"held_by": "1 bond between its Hf and the face's O, 2 bonds between its N and the face's Ru and 1 hydrogen bond between its N and the face's H", "shortest_distances_Å": {"its Hf to the face's O": 2.12, "its N to the face's Ru": 2.06, "its N to the face's H": 2.29}, "its_most_stretched_bond": "Hf–N, by 11%", "bader_charge_of_the_bound_molecule_e": 0.63, "binding_energy_eV": {"r²SCAN+rVV10": -3.82, "rev-vdW-DF2": -3.02, "optB88-vdW": -3.39, "spread": "0.80 eV (21%)"}, "vibrations": "calculated", "desorption": {"log10_rate_constant_per_second": {"r²SCAN+rVV10": [-20.9, -12.5, -6.9], "rev-vdW-DF2": [-11.3, -4.8, -0.4], "optB88-vdW": [-15.7, -8.4, -3.4], "spread": [9.6, 7.7, 6.5]}}}, "fastest_reaction_by_r²SCAN+rVV10_at_250_C": {"equation": "O–H* + Hf(NMe₂)₄ → O–Hf(NMe₂)₃* + HNMe₂", "sort": "exchange of its NMe₂ with the face's O–H", "lengths_at_its_top_Å": {"O–H, parting": 2.15, "H–N, forming": 1.02, "Hf–O, forming": 2.83}, "vibrations": "calculated"}, "other_reactions": [{"equation": "Hf(NMe₂)₄ → C₈H₂₃HfN₄* + H*, by C–H scission (one of its paths)", "doubts": ["Some of these results are doubtful; see the notes after them."], "r²SCAN+rVV10": {"reaction_energy_eV": -3.46}, "notes_on_the_results": {"doubts": ["At 250 °C its product mostly falls back.", "Its reaction energy is that of a lower form of the product, to which no way was calculated."]}}, {"equation": "Hf(NMe₂)₄ → C₈H₂₃HfN₄* + H*, by C–H scission (one of its paths)", "r²SCAN+rVV10": {"reaction_energy_eV": -4.07}}], "notes_on_the_results": {"doubts": ["The face has rearranged under the bound molecule, in that 1 of its Ru–O bonds parted. The binding includes that, and no barrier to it was searched for.", "In r²SCAN+rVV10 the sizes of the face's moments grow by 3 μB in all under the bound molecule, and the binding includes that change.", "The single point of the bound molecule has a force of 0.17 eV/Å, where the run that made its structure had 0.02."]}}, "HfO₂": {"cell": "1.19 nm², 105 atoms before the gas, 1×1 k-points and 540 eV", "doubts": ["Some of these results are doubtful; see the notes after them."], "whole_molecule": {"held_by": "1 bond between its Hf and the face's O, 1 bond between its N and the face's Hf and 1 hydrogen bond between its N and the face's H", "shortest_distances_Å": {"its Hf to the face's O": 2.13, "its N to the face's Hf": 2.33, "its N to the face's H": 1.88}, "its_most_stretched_bond": "Hf–N, by 11%", "bader_charge_of_the_bound_molecule_e": 0.07, "binding_energy_eV": {"r²SCAN+rVV10": -2.19, "rev-vdW-DF2": -1.83, "optB88-vdW": -2.14, "HSE06-D3(BJ)": -2.18, "ωB97M-V": -2.24, "spread": "0.41 eV (19%)"}, "vibrations": "calculated", "desorption": {"log10_rate_constant_per_second": {"r²SCAN+rVV10": [-2.5, 2.2, 5.5], "rev-vdW-DF2": [1.7, 5.7, 8.3], "optB88-vdW": [-1.9, 2.7, 5.9], "HSE06-D3(BJ)": [-2.4, 2.3, 5.5], "ωB97M-V": [-3.2, 1.7, 5.0], "spread": [4.9, 4.0, 3.3]}}}, "fastest_reaction_by_r²SCAN+rVV10_at_250_C": {"equation": "O–H* + Hf(NMe₂)₄ → O–Hf(NMe₂)₃* + HNMe₂", "doubts": ["Some of these results are doubtful; see the notes after them."], "sort": "exchange of its NMe₂ with the face's O–H", "lengths_at_its_top_Å": {"O–H, parting": 1.1, "Hf–O, forming": 2.56}, "vibrations": "calculated and estimated", "notes_on_the_results": {"doubts": ["Another proposed path, which might be lower, came to nothing in DFT."]}}, "other_reactions": [{"equation": "Hf(NMe₂)₄ → HfC₈H₂₄N₄(H)*, with what it took from the face in brackets", "no_result": "DFT followed it, but its top, its product or its rate was unsound, so its values are left out. As calculated it wasn't clearly faster than those that are given, though it might be."}, {"equation": "Hf(NMe₂)₄ → Hf(NMe₂)₃* + NMe₂*", "no_result": "DFT followed it, but its top, its product or its rate was unsound, so its values are left out. As calculated it wasn't clearly faster than those that are given, though it might be."}], "notes_on_the_results": {"doubts": ["The face has rearranged under the bound molecule, in that 1 of its Hf–O bonds parted. The binding includes that, and no barrier to it was searched for."]}}}, "inhibitor_on_the_clean_surfaces": {"oxidised Ru": {"whole_molecule": {"held_by": "1 bond between its O and the face's Ru and 1 hydrogen bond between its H and the face's O", "shortest_distances_Å": {"its O to the face's Ru": 2.12, "its H to the face's O": 1.55}, "its_most_stretched_bond": "O–H, by 5%", "bader_charge_of_the_bound_molecule_e": 0.15, "binding_energy_eV": {"r²SCAN+rVV10": -1.56, "rev-vdW-DF2": -1.28, "optB88-vdW": -1.4, "spread": "0.28 eV (18%)"}, "vibrations": "calculated", "desorption": {"log10_prefactor_per_second_at_250_C": 17.6, "log10_rate_constant_per_second": {"r²SCAN+rVV10": [0.1, 3.4, 5.7], "rev-vdW-DF2": [3.3, 6.1, 7.9], "optB88-vdW": [1.9, 4.9, 6.9], "spread": [3.2, 2.7, 2.2]}}}, "fastest_reaction_by_r²SCAN+rVV10_at_250_C": {"equation": "OH* + EtOH → OEt* + H₂O", "doubts": ["Some of these results are doubtful; see the notes after them."], "sort": "condensation of its O–H with the face's O–H group", "lengths_at_its_top_Å": {"O–H, parting": 0.99, "H–O, forming": 1.67, "Ru–O, forming": 3.11}, "desorption_barrier_of_the_by_product_eV": {"r²SCAN+rVV10": 1.73, "rev-vdW-DF2": 1.53, "optB88-vdW": 1.56, "spread": "0.20 eV (12%)"}, "vibrations": "calculated", "log10_prefactor_per_second_at_250_C": 12.8, "notes_on_the_results": {"doubts": ["Another proposed path, which might be lower, came to nothing in DFT."]}}, "other_reactions": [{"equation": "EtOH → OEt* + H*, by O–H scission", "doubts": ["Some of these results are doubtful; see the notes after them."], "r²SCAN+rVV10": {"reaction_energy_eV": -1.3}, "notes_on_the_results": {"doubts": ["At 250 °C its product mostly falls back.", "Its product is only a shoulder just past the saddle, and no settled form of it was found."]}}, {"equation": "EtOH → C₂H₅O* + H*, by C–H scission", "doubts": ["Some of these results are doubtful; see the notes after them."], "r²SCAN+rVV10": {"reaction_energy_eV": -1.01}, "notes_on_the_results": {"doubts": ["At 250 °C its product mostly falls back.", "Its reaction energy is that of a lower form of the product, to which no way was calculated."]}}]}, "HfO₂": {"cell": "1.19 nm², 105 atoms before the gas, 1×1 k-points and 540 eV", "whole_molecule": {"held_by": "1 bond between its O and the face's Hf and 1 hydrogen bond between its H and the face's O", "shortest_distances_Å": {"its O to the face's Hf": 2.28, "its H to the face's O": 1.73}, "its_most_stretched_bond": "O–H, by 4%", "bader_charge_of_the_bound_molecule_e": 0.01, "binding_energy_eV": {"r²SCAN+rVV10": -1.2, "rev-vdW-DF2": -1.04, "optB88-vdW": -1.2, "HSE06-D3(BJ)": -1.16, "ωB97M-V": -1.21, "spread": "0.17 eV (14%)"}, "vibrations": "calculated", "desorption": {"log10_prefactor_per_second_at_250_C": 17.5, "log10_rate_constant_per_second": {"r²SCAN+rVV10": [4.4, 7.0, 8.6], "rev-vdW-DF2": [6.4, 8.5, 10.0], "optB88-vdW": [4.5, 7.0, 8.7], "HSE06-D3(BJ)": [4.9, 7.3, 9.0], "ωB97M-V": [4.4, 6.9, 8.6], "spread": [2.0, 1.6, 1.4]}}}, "fastest_reaction_by_r²SCAN+rVV10_at_250_C": {"equation": "OH* + EtOH → OEt* + H₂O", "sort": "condensation of its O–H with the face's O–H group", "lengths_at_its_top_Å": {"O–H, parting": 1.18, "H–O, forming": 1.24, "Hf–O, forming": 2.22}, "desorption_barrier_of_the_by_product_eV": {"r²SCAN+rVV10": 0.97, "rev-vdW-DF2": 0.82, "optB88-vdW": 0.91, "HSE06-D3(BJ)": 0.85, "ωB97M-V": 0.98, "spread": "0.16 eV (16%)"}, "vibrations": "calculated", "log10_prefactor_per_second_at_250_C": 13.0}, "other_reactions": [{"equation": "EtOH → OEt* + H*, by O–H scission", "r²SCAN+rVV10": {"reaction_energy_eV": -1.04}, "notes_on_the_results": {"doubts": ["At 250 °C its product mostly falls back."]}}]}}, "inhibitor_layers": {"oxidised Ru": {"form": "a layer of C₂H₅O from EtOH, held by O–Ru bonds, in place of some of the face's OH (EtOH + OH* → C₂H₅O* + H₂O)", "doubts": ["Some of these results are doubtful; see the notes after them."], "molecules_in_the_cell": 6, "molecules_per_nm2": 3.8, "height_Å": 2.5, "bonds_to_the_face": {"O–Ru": {"for_each_molecule": 2.0, "mean_Å": 2.09}}, "share_of_the_face_hidden_from_above": 0.67, "widest_opening_from_above_Å": 3.5, "widest_opening_with_one_missing_Å": 4.1, "energy_of_adding_the_first_eV": {"r²SCAN+rVV10": -0.41, "rev-vdW-DF2": -0.36, "optB88-vdW": -0.44, "spread": "0.08 eV (20%)"}, "loss_by_heat": {"equation": "C₂H₅O* → C₂H₄O + H*", "reaction_energy_with_the_by_product_in_the_gas_eV": {"r²SCAN+rVV10": 0.83, "rev-vdW-DF2": 0.8, "optB88-vdW": 0.87, "spread": "0.07 eV (8%)"}, "vibrations": "calculated", "log10_rate_per_molecule_per_second": {"r²SCAN+rVV10": [0.4, 2.9, 4.5], "rev-vdW-DF2": [0.6, 3.0, 4.6], "optB88-vdW": [0.0, 2.5, 4.2], "spread": [0.6, 0.5, 0.4]}}, "loss_by_H₂O": {"equation": "C₂H₅O* + H₂O → EtOH + OH*", "doubts": ["Some of these results are doubtful; see the notes after them."], "reaction_energy_with_the_by_product_in_the_gas_eV": {"r²SCAN+rVV10": 0.32, "rev-vdW-DF2": 0.35, "optB88-vdW": 0.37, "spread": "0.05 eV (16%)"}, "vibrations": "calculated", "log10_rate_per_molecule_per_second": {"r²SCAN+rVV10": [-0.3, 0.2, 0.7], "rev-vdW-DF2": [-1.1, -0.3, 0.2], "optB88-vdW": [0.0, 0.5, 0.9], "spread": [1.1, 0.8, 0.7]}, "notes_on_the_results": {"doubts": ["A stretch of its way has no located saddle, and a higher one may lie there."]}}, "notes_on_the_results": {"doubts": ["Its first molecule's energy is -0.41 eV in r²SCAN+rVV10, where the separate calculation of its reactions on the clean face gave +0.47, at another site or in another pose or cell.", "The program warned of the cell with 5 molecules (changed order).", "The program warned of the cell with 6 molecules (changed order)."]}}, "HfO₂": {"form": "a layer of C₂H₅O from EtOH, held by O–Hf bonds, in place of some of the face's OH (EtOH + OH* → C₂H₅O* + H₂O)", "molecules_in_the_cell": 7, "molecules_per_nm2": 5.9, "height_Å": 2.4, "bonds_to_the_face": {"O–Hf": {"for_each_molecule": 1.7, "mean_Å": 2.14}}, "share_of_the_face_hidden_from_above": 0.85, "widest_opening_from_above_Å": 3.0, "widest_opening_with_one_missing_Å": 3.3, "face's_protons_left_in_the_cell": {"O–H": 1}, "energy_of_adding_the_first_eV": {"r²SCAN+rVV10": -0.16, "rev-vdW-DF2": -0.15, "optB88-vdW": -0.19, "HSE06-D3(BJ)": -0.18, "ωB97M-V": -0.16, "spread": "0.04 eV (25%)"}, "loss_by_heat": {"equation": "C₂H₅O* + H* → EtOH", "reaction_energy_with_the_by_product_in_the_gas_eV": {"r²SCAN+rVV10": 1.13, "optB88-vdW": 1.02, "HSE06-D3(BJ)": 1.08, "ωB97M-V": 1.12}, "vibrations": "calculated", "log10_rate_per_molecule_per_second": {"r²SCAN+rVV10": [5.6, 8.0, 9.4], "rev-vdW-DF2": [8.4, 9.7, 10.4], "optB88-vdW": [6.9, 8.9, 10.0], "HSE06-D3(BJ)": [6.2, 8.4], "ωB97M-V": [5.7, 7.9]}, "notes_on_the_results": {"doubts": ["The step C₂H₅O* + H* → EtOH uses up a cell's 1 remaining acidic H, so by itself it can take at most 1 of its 7 molecules, and only thins the layer."]}}, "loss_by_H₂O": {"equation": "C₂H₅O* + H₂O → EtOH + OH*", "reaction_energy_with_the_by_product_in_the_gas_eV": {"r²SCAN+rVV10": 0.16, "rev-vdW-DF2": 0.16, "optB88-vdW": 0.26, "HSE06-D3(BJ)": 0.21, "ωB97M-V": 0.21, "spread": "0.10 eV (62%)"}, "vibrations": "calculated", "log10_rate_per_molecule_per_second": {"r²SCAN+rVV10": [3.8, 5.2, 5.0], "rev-vdW-DF2": [4.8, 4.5, 4.1], "optB88-vdW": [3.3, 4.5, 4.5], "HSE06-D3(BJ)": [4.3, 4.2, 3.9], "ωB97M-V": [3.2, 4.5]}}}}, "precursor_on_a_full_layer": {"oxidised Ru": {"note": "These take the layer as given, though r²SCAN+rVV10 doesn't show it to stay at 150 or 250 or 350 °C.", "not_searched": ["The layer leaves no site for exchange of its NMe₂ with the face's O–H."], "whole_molecule": {"held_by": "no bond or hydrogen bond, going by distances", "shortest_distances_Å": {"its H to the face's O": 2.36}, "bader_charge_of_the_bound_molecule_e": 0.15, "binding_energy_eV": {"r²SCAN+rVV10": -1.06, "rev-vdW-DF2": -0.89, "optB88-vdW": -1.28, "spread": "0.39 eV (37%)"}, "vibrations": "estimated", "desorption": {"log10_prefactor_per_second_at_250_C": 19.1, "log10_rate_constant_per_second": {"r²SCAN+rVV10": [7.8, 10.0, 11.4], "rev-vdW-DF2": [9.9, 11.6, 12.8], "optB88-vdW": [5.2, 7.9, 9.7], "spread": [3.7, 3.1]}}}, "fastest_reaction_by_r²SCAN+rVV10_at_250_C": {"equation": "Hf(NMe₂)₄ → C₈H₂₃HfN₄* + H*, by C–H scission", "doubts": ["Some of these results are doubtful; see the notes after them."], "sort": "scission of one of its C–H bonds", "lengths_at_its_top_Å": {"C–H, parting": 1.32, "H–O, forming": 1.26}, "reaction_energy_eV": {"r²SCAN+rVV10": -1.09, "rev-vdW-DF2": -0.63, "optB88-vdW": -1.05, "spread": "0.46 eV (42%)"}, "vibrations": "estimated", "log10_prefactor_per_second_at_250_C": 12.8, "notes_on_the_results": {"doubts": ["By r²SCAN+rVV10 at 250 °C its product mostly falls back, so its rate rests on the assumed further step, and would be higher if that is quicker.", "Its product has a HfC₈H₂₃N₄ with no bond to the face or the layer. Whether that would stay wasn't calculated."]}}}}, "precursor_on_a_layer_with_one_molecule_missing": {"oxidised Ru": {"note": "These take the layer as given, though r²SCAN+rVV10 doesn't show it to stay at 150 or 250 or 350 °C.", "not_searched": ["No further reaction was searched, since in the learned potential the precursor reacts freely with the face itself."], "whole_molecule": {"held_by": "no bond or hydrogen bond, going by distances", "shortest_distances_Å": {"its H to the face's Ru": 2.63}, "height_of_its_Hf_above_the_undisturbed_layer's_highest_heavy_atom_Å": 1.1, "bader_charge_of_the_bound_molecule_e": 0.22, "binding_energy_eV": {"r²SCAN+rVV10": -1.1, "rev-vdW-DF2": -0.94, "optB88-vdW": -1.33, "spread": "0.39 eV (35%)"}, "vibrations": "estimated", "desorption": {"log10_prefactor_per_second_at_250_C": 19.1, "log10_rate_constant_per_second": {"r²SCAN+rVV10": [7.3, 9.6, 11.1], "rev-vdW-DF2": [9.2, 11.1, 12.4], "optB88-vdW": [4.6, 7.4, 9.3], "spread": [4.6, 3.7, 3.1]}}}, "fastest_reaction_by_r²SCAN+rVV10_at_250_C": {"equation": "O–H* + Hf(NMe₂)₄ → O–Hf(NMe₂)₃* + HNMe₂", "sort": "exchange of its NMe₂ with the face's O–H", "lengths_at_its_top_Å": {"O–H, parting": 1.05, "H–N, forming": 1.51, "Hf–O, forming": 2.22}, "reaction_energy_with_the_by_product_in_the_gas_eV": {"r²SCAN+rVV10": -2.03, "rev-vdW-DF2": -1.43, "optB88-vdW": -1.81, "spread": "0.60 eV (30%)"}, "desorption_barrier_of_the_by_product_eV": {"r²SCAN+rVV10": 0.5, "rev-vdW-DF2": 0.45, "optB88-vdW": 0.64, "spread": "0.19 eV (38%)"}, "vibrations": "estimated", "log10_prefactor_per_second_at_250_C": 8.0}}}, "comparison": {"about": "These are calculated steps on ideal slabs, and no forecast of whether or where a film grows, even where the methods agree. A rule that we built on such steps called 22 of 50 published cases of selective deposition rightly (44%), where always saying “no selectivity” gets 25. What follows comes from the same states as the rates above. The precursor's uptake is how often an empty site gains it for at least a second. Where the bound molecule stays that long, every collision is assumed to count, less any that a calculated saddle before that state turns back. Otherwise it's the collisions times the chance of its likeliest reaction that leaves its central atom there. It has a range where a product can fall back or carry that atom off, or where the whole molecule, if it ignored its neighbours, would fill most sites but leaves within a second, as the further step that uses that state up takes a second or no time. Where r²SCAN+rVV10 has a by-product leave within that second, its calculated exit is the further step, and gives no range. By our own criterion the inhibitor stays where a lone molecule takes the layer's form within 100 s at 100 Pa, and then can't return to the gas within a second. A form that loses an H to a metal, or an acidic one to a bare metallic nitride's N or a metal's adsorbed O (whose hop to the metal is assumed), stays instead unless it's over 0.2 eV uphill in free energy, with that H adsorbed or gone as H₂ at 0.1 Pa, and always where we lack the H's energy. The layer is then taken to be complete, unless heat removes one of its molecules, or takes one over the top of a scission on a metal (other than a β hydrogen's), within a second, which may only thin it, and the precursor then has no rate. Nor has it where a form that wouldn't last crosses such a top, or loses one of two fragments other than H, sooner than it returns to the gas. Otherwise, where no form stays the surface is taken to be clean, though a few molecules may still break there, and where only another form does, whose layer wasn't calculated, the precursor has no rate. A layer is full by our own cut-off on what a further molecule gains, and a missing molecule's site is as it was before the inhibitor came. Further bonds, cross-links and reactions of a molecule's leftover ligands are left out, and only a few sorts of loss were searched. A form that has given off a by-product is assumed not to return, though on a hydroxylated oxide it might, by taking a neighbouring OH's proton.", "the_inhibitor's_fate": {"oxidised Ru": {"r²SCAN+rVV10": ["has no known fate (its layer's energies and a lone molecule's disagree)", "thins or decomposes", "thins or decomposes"], "rev-vdW-DF2": ["has no known fate (its layer's energies and a lone molecule's disagree)", "thins or decomposes", "thins or decomposes"], "optB88-vdW": ["has no known fate (its layer's energies and a lone molecule's disagree)", "thins or decomposes", "thins or decomposes"]}, "HfO₂": {"r²SCAN+rVV10": ["is thinned by heat", "is thinned by heat", "is thinned by heat"], "rev-vdW-DF2": ["is thinned by heat", "is thinned by heat", "is thinned by heat"], "optB88-vdW": ["is thinned by heat", "is thinned by heat", "is thinned by heat"], "HSE06-D3(BJ)": ["is thinned by heat", "is thinned by heat", "is thinned by heat"], "ωB97M-V": ["is thinned by heat", "is thinned by heat", "is thinned by heat"]}}, "log10_of_the_precursor's_uptake_on_oxidised Ru_over_that_on_HfO₂": {"without the inhibitor": {"r²SCAN+rVV10": [0.0, 0.0, 0.0], "rev-vdW-DF2": [0.0, 0.0, 0.2], "optB88-vdW": [0.0, 0.0, 0.0], "spread": [0.0, 0.0, 0.2]}}, "at_250_C": {"the inhibitor": "By r²SCAN+rVV10, on oxidised Ru the inhibitor thins or decomposes, and on HfO₂ it is thinned by heat. On oxidised Ru heat removes a better-held molecule of the layer in about 10^-3 s (C₂H₅O* → C₂H₄O + H*, +0.8 eV). What that leaves can differ from the calculated gap. On oxidised Ru H₂O removes a better-held molecule of the layer in very roughly 10^0 s (C₂H₅O* + H₂O → EtOH + OH*, +0.3 eV). What that leaves can differ from the calculated gap. On HfO₂ heat removes a better-held molecule of the layer in about 10^-8 s (C₂H₅O* + H* → EtOH, +1.1 eV), but that uses up the acidic H, and so only thins it. What that leaves can differ from the calculated gap. On HfO₂ H₂O removes a better-held molecule of the layer in about 10^-5 s (C₂H₅O* + H₂O → EtOH + OH*, +0.2 eV). What that leaves can differ from the calculated gap.", "without the inhibitor": "By r²SCAN+rVV10, on oxidised Ru the precursor binds by 3.8 eV and stays, and is assumed to be taken up at every collision, which is an upper limit, as any barrier on its way in is left out. On oxidised Ru the face has to rearrange to reach its bound state. On HfO₂ the precursor is taken up by reacting (O–H* + Hf(NMe₂)₄ → O–Hf(NMe₂)₃* + HNMe₂), at about 10^4 s⁻¹. Its calculated uptake is within tenfold on the two by all 3 methods. It's over 1 s⁻¹ on both by all 3 methods."}}, "run_times": {"about": "Measured hours of all the calculations that this pair draws on, most of which other records share. A card is a GPU.", "programs": ["dft", "dft", "PET-MAD-S 1.6.0", "PET-OMat-S 1.0.0", "dft-python", "simple-dftd3 1.7"], "r²SCAN+rVV10": {"core_hours": 5429.24, "card_hours": 2.32}, "rev-vdW-DF2": {"core_hours": 259.73}, "optB88-vdW": {"core_hours": 271.7}, "HSE06-D3(BJ)": {"core_hours": 29.49, "card_hours": 0.28}, "ωB97M-V": {"core_hours": 102.78, "card_hours": 0.59}, "searches, and other runs": {"core_hours": 1921.97, "card_hours": 0.38}}}